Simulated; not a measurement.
{"formula": "Ag3AuSe2", "space_group": "I4_132", "property": "orbital make-up of the electronic states", "method": {"name": "r²SCAN, with Löwdin's projections of the states", "program": "our DFT code", "known_error": "In our tests on 61 crystals, our DFT code and VASP agreed within 0.05 eV on a centre and 1 point on a share nine times in ten, but another choice of orbitals often changes a share by 10 to 60% of itself, and typically moves a centre by 0.1 eV, or by 0.3 for an early metal's d and 0.7 for a metal's p."}, "notes": ["Our DFT code projects the states on free atoms' orbitals, made orthogonal by Löwdin's method, and our own script averages over energy, so counts and shares are approximate.", "A shell's centre is the mean energy of the middle 80% of its filled states, over all its element's atoms, and its marks are the means around their 10% and 90% points. Its count includes its share of the bonds, so a formally empty shell has one too.", "Energies are from the valence-band top, and states are counted down to −12 eV, or −17 for Se 4p. A shell may have gaps between its marks, so its centre is a mean and needn't be a level. Weight in a distant band can pull a mark far out, and the centre too.", "The shares of the highest filled and the lowest empty state are means over any states that are degenerate with them. Those within 0.3 eV can differ, since a flatter band nearby can outweigh that state.", "These states are calculated without spin–orbit coupling, which would split Au 5d and Se 4p.", "The remaining notes are on the crystal's structure and ground state.", "r²SCAN puts Cu's and Ag's filled d levels too high, so such a compound's gap is typically 0.6 to 1.1 eV too narrow, and can close."], "caution": "Some of these results are doubtful; see the notes after them.", "structure": {"cell": {"a": 10.036}, "sites": [["Ag", "24f", 0.3708, 0, 0.25], ["Au", "8a", 0.125, 0.125, 0.125], ["Se", "16e", 0.2675, 0.2675, 0.2675]], "relaxed_in": "r²SCAN", "starting_structure": "a measured one from the Crystallography Open Database"}, "values": {"filled_shells": {"Ag 4d": {"electrons_per_atom": 9.9, "centre_eV": -3.83, "lower_mark_eV": -5.1, "upper_mark_eV": -2.4}, "Au 5d": {"electrons_per_atom": 9.6, "centre_eV": -3.96, "lower_mark_eV": -5.6, "upper_mark_eV": -2.3}, "Se 4p": {"electrons_per_atom": 4.8, "centre_eV": -3.17, "lower_mark_eV": -5.8, "upper_mark_eV": -0.6}}, "shares_within_0.3_eV_of_the_valence_band_top_percent": {"Se 4p": 63, "Ag 4d": 25, "Au 5d": 6, "the rest": 6}, "shares_within_0.3_eV_of_the_conduction_band_bottom_percent": {"Se 4p": 18, "Au 5d": 10, "Ag 4d": 3, "the rest": 69}, "shares_of_the_highest_filled_state_percent": {"Se 4p": 68, "Ag 4d": 25, "Au 5d": 4, "the rest": 3}, "shares_of_the_lowest_empty_state_percent": {"Au 5d": 16, "Se 4p": 10, "the rest": 74}}, "ground_state": {"method": "r²SCAN", "program": "our DFT code", "energy_above_hull_meV_per_atom": 0, "magnetic_order": "none"}, "notes_on_the_results": {"notes": ["The rest of the states lies in shells that aren't named, such as most elements' outer s, or in no orbital, as between the atoms. At the conduction-band bottom it is so large that the named shells are a poor description. Most metals' empty p shells aren't projected on, so their neighbours' counts and shares take in part of that weight.", "The remaining notes are on the crystal's structure and ground state.", "The ground state's band edges weren't searched for again with spin–orbit coupling, so its gap with that may be too wide."]}, "run_times": {"this_property": ["Our DFT code, r²SCAN single point with density of states (24 atoms, 4×4×4 k-mesh, 8×8×8 k-mesh for the density of states): 55 s on 16 vCPUs (AMD EPYC)."]}}